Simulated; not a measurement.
{"formula": "LiBa3Ir2O9", "space_group": "P6_3/mmc", "property": "relaxed structure and formation energy", "method": {"name": "r²SCAN", "program": "Our DFT code, and our DFT code for spin–orbit coupling, in r²SCAN's locally collinear form", "known_error": "On oxides and halides in our tests, it missed measured formation enthalpies by 0.07 eV per atom and volumes by 1% on average. Its competing phases and elements may have used any of our builds. Put on one zero, their energies agreed within 0.13 meV per atom in nine of ten, but about one magnetic run in fifty ended in another state."}, "notes": ["A learned potential took the relaxation's first steps, and DFT finished it. No distortion of lower symmetry was looked for, except any that an order of spins or orbitals brings, so the crystal may be unstable against one.", "The values with spin–orbit coupling rest on a further run, with no atom moved and the spins started along c. All the others leave it out. In our tests on six compounds, our DFT code and VASP differed by 0.01 eV per atom on average in the coupling's effect on the formation energy.", "The hull is built from a list of measured and predicted phases of these elements, in the same method. Most of those were relaxed by a learned potential and then loosely by DFT, which in a few left the potential's cell as it was.", "In our tests the cohesive energies of 22 transition metals missed by 0.4 eV per atom on average, and a compound carries its elements' errors in proportion.", "A label such as Ba1 counts that element's sites, in the structure's order.", "The formation energy is relative to bcc Li, bcc Ba, fcc Ir and O₂ molecules.", "Our list of phases has no other structure of this formula, so none was compared.", "Its gap is called direct or indirect in the zone of the magnetic cell, which is twice as large as the crystal's primitive cell and folds its bands.", "With spin–orbit coupling a gap in r²SCAN is usually too narrow, so it needn't be nearer the real one than the gap without.", "The magnetic orders were compared without spin–orbit coupling, which is strong on Ir, and can change which is lowest.", "r²SCAN can choose the wrong magnetic order, or give one to a crystal that really has none."], "caution": "Some of these results are doubtful; see the notes after them.", "values": {"formation_energy_eV_per_atom": -2.003, "energy_above_hull_meV_per_atom": 0, "cohesive_energy_eV_per_atom": 5.17, "band_gap_eV": 0.1, "gap_is_direct": false, "least_direct_gap_eV": 0.21, "density_g_per_cm3": 7.58, "volume_Å3_per_atom": 13.83, "magnetic_order": "antiferromagnetic", "kind_of_order_is_decided_in_this_method": false, "net_moment_μB_per_formula_unit": 0.0, "formation_energy_with_spin_orbit_eV_per_atom": -2.016, "band_gap_with_spin_orbit_eV": 0.0, "dimensions_of_bonding": 3, "is_polar": false, "nearest_neighbours_Å": {"Ir–O": 1.89, "Li–O": 2.11, "Ba–O": 2.9}, "neighbours": {"Li": "6 O at 2.11 Å [LiO₆ octahedron]", "Ba1": "12 O (6 at 2.90 and 6 at 2.94 Å) [BaO₁₂ anticuboctahedron]", "Ba2": "12 O (9 at 2.90 and 3 at 2.98 Å) [BaO₁₂ cuboctahedron]", "Ir": "6 O (3 at 1.89 and 3 at 2.04 Å) [IrO₆ octahedron, angles 79 to 95°]", "O1": "2 Ir at 2.04 Å (85° apart) and 4 Ba (2 at 2.90 and 2 at 2.98 Å)", "O2": "1 Ir at 1.89 Å, 1 Li at 2.11 Å and 4 Ba (3 at 2.90 and 1 at 2.94 Å)"}, "shortest_distances_of_other_pairs_Å": {"Ir–Ir": 2.76, "Ba–Ir": 3.41, "Li–Ba": 3.56, "Li–Ir": 4.0}, "lowest_mixture_of_other_formulas": [{"formula": "LiBa4Ir3O12", "space_group": "C2/m", "share_of_atoms": 0.667, "formation_energy_eV_per_atom": -1.948, "structure_is_from": "the Materials Project"}, {"formula": "LiBa2IrO6", "space_group": "Fm-3m", "share_of_atoms": 0.333, "formation_energy_eV_per_atom": -2.03, "structure_is_from": "OQMD"}], "energy_above_that_mixture_meV_per_atom": -28}, "measured": ["Measured at an unlisted temperature: a = 5.780 Å and c = 14.302 Å (Kim et al., Journal of Solid State Chemistry 177, 1493, 2004; COD 1536639). The relaxed volume is 0.3% larger. In the measured cell, the relaxed fractional coordinates put every atom within 0.02 Å of its measured place.", "Measured: volume 13.80 Å³/atom (diffraction)."], "structure": {"cell": {"a": 5.795, "c": 14.269}, "sites": [["Li", "2a", 0, 0, 0], ["Ba", "2b", 0, 0, 0.25], ["Ba", "4f", "1/3", "2/3", 0.086], ["Ir", "4f", "1/3", "2/3", 0.6533], ["O", "6h", 0.5168, 0.0336, 0.25], ["O", "12k", 0.1735, 0.347, 0.5837]], "relaxed_in": "r²SCAN", "before_relaxation": {"source": "a measured one from the Crystallography Open Database", "space_group": "P6_3/mmc", "cell": {"a": 5.78, "c": 14.302}, "sites": [["Li", "2a", 0, 0, 0], ["Ba", "2b", 0, 0, 0.25], ["Ba", "4f", "1/3", "2/3", 0.0865], ["Ir", "4f", "1/3", "2/3", 0.6536], ["O", "6h", 0.5164, 0.0328, 0.25], ["O", "12k", 0.1734, 0.3468, 0.5849]]}}, "notes_on_the_results": {"notes": ["Through its 6 O, Li shares faces with 8 Ba, and corners with 6 Ir. Through its 12 O, Ba1 shares faces with 2 Li, 6 Ba and 6 Ir, and corners with 12 Ba. Through its 12 O, Ba2 shares faces with 3 Li, 7 Ba and 4 Ir, and corners with 9 Ba and 3 Ir. Through its 6 O, Ir shares faces with 7 Ba and 1 Ir, and corners with 3 Li and 3 Ba.", "The relaxed crystal is itself among the listed phases, one from the Materials Project, and the Materials Project or the COD lists a sample in its space group.", "The magnetic order is undecided, since the states that were compared may fill their orbitals differently.", "In its magnetic order, a distortion strains the crystal by up to 0.5% and shifts atoms by up to 0.07 Å, which is averaged out in the structure that is given. Before that averaging, Ir has 6 O at 1.86 to 2.05 Å.", "With spin–orbit coupling any gap is at most 0.04 eV.", "Without a U, the gap in r²SCAN of a compound with moments on an open d shell can be several times too narrow.", "The two runs' gaps are none with the coupling and 0.10 eV without it, where one under 0.05 eV counts as none.", "With spin–orbit coupling, Ir's spin density can point many ways within each atom, and r²SCAN has no unique form for that. The run with it takes the locally collinear form, which follows the spin's direction at each point. The gap and Ir's spin can depend strongly on that choice, and on the code. The projected form, which is our DFT code's default and takes only the spin along one axis, tends to give narrower gaps, and the multicollinear form wider ones. None is known to be the most accurate. We haven't tested this form's energies or densities of states against another code."]}, "run_times": {"relaxation_and_ground_state": ["Our DFT code, r²SCAN single point, 3 runs (30 atoms): from 16 s (108 k-points, light settings) to 27 s (32 k-points, spin-polarised) on 4 vCPUs (AMD EPYC), summing to 64 s.", "Our DFT code, r²SCAN single point, 17 runs (spin-polarised): from 11 s (30 atoms, 108 k-points, light settings) to 89 s (60 atoms, 120 k-points) on 16 vCPUs (AMD EPYC), summing to 7.6 min.", "Our DFT code, r²SCAN relaxation, 4 runs (spin-polarised): from 20 s (30 atoms, 147 k-points, 2 steps) to 82 s (60 atoms, 48 k-points, 6 steps) on 16 vCPUs (AMD EPYC), summing to 3.4 min.", "Our DFT code, r²SCAN single point with band energies, 3 runs (60 atoms, 48 k-points, spin-polarised): from 54 s (bands at 16 k-points) to 96 s (bands at 67 k-points) on 16 vCPUs (AMD EPYC), summing to 3.7 min.", "Our DFT code, r²SCAN single point with band energies (60 atoms, 16 k-points, bands at 11 k-points, spin-polarised): 18 s on 16 vCPUs (Intel Xeon).", "Our DFT code, r²SCAN+SOC single point with band energies (60 atoms, 16 k-points, bands at 11 k-points, with a search for the band edges over many further k-points): 9.9 min on 16 vCPUs (Intel Xeon).", "Together these used 6.7 vCPU-hours."]}}